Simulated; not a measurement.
{"formula": "Fe6OF11", "space_group": "Cm", "property": "band gap", "method": {"name": "HSE06, without phonons or spin–orbit coupling", "program": "dft", "known_error": "In our tests on 44 magnetic insulators of 3d metals, HSE06 missed the measured gap, mostly an edge of absorption, by 0.7 eV on average, and was usually too wide."}, "notes": ["Whether the gap is direct is left open, since the calculated cell is nearly 3 copies of a smaller one, whose bands it folds together.", "The remaining notes are on the crystal's structure and ground state.", "r²SCAN+U can choose the wrong magnetic order, or give one to a crystal that really has none."], "values": {"band_gap_eV": 1.79, "gap_type": null, "least_direct_gap_eV": null, "sizes_of_the_largest_moments_within_atomic_spheres_μB": {"Fe": 3.87, "O": 0.24}}, "structure": {"cell": {"a": 9.286, "b": 6.693, "c": 7.378, "beta": 109.35}, "sites": [["Fe", "2a", 0, 0, 0], ["Fe", "2a", 0.003, 0, 0.4813], ["Fe", "2a", 0.3074, 0, 0.3239], ["Fe", "2a", 0.3319, 0, 0.8219], ["Fe", "2a", 0.6607, 0, 0.1573], ["Fe", "2a", 0.6655, 0, 0.6528], ["O", "2a", 0.1054, 0, 0.2953], ["F", "2a", 0.2475, 0, 0.0373], ["F", "2a", 0.4206, 0, 0.6074], ["F", "2a", 0.5454, 0, 0.3462], ["F", "2a", 0.7645, 0, 0.9587], ["F", "2a", 0.9001, 0, 0.6871], ["F", "4b", 0.0005, 0.2993, 0.9796], ["F", "4b", 0.1649, 0.2042, 0.6651], ["F", "4b", 0.3274, 0.2958, 0.3244]], "relaxed_in": "r²SCAN+U (U = 2.5 eV on Fe)", "starting_structure": "a calculated one from the Alexandria database"}, "ground_state": {"method": "r²SCAN+U", "program": "dft", "energy_above_hull_meV_per_atom": 24, "band_gap_eV": 1.19, "magnetic_order": "ferrimagnetic"}, "run_times": {"this_property": ["HSE06 single point with band energies (18 atoms, 45 k-points, bands at 6 k-points, spin-polarised): 2.3 min on 16 vCPUs (AMD EPYC)."]}}